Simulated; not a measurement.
{"series": "The ions of NiMe2L (L neutral), in the gas", "what_changes": "the ligand L", "about": "These values are gathered from the members' own records, and the series may have further members that aren't given here. A pair of members is compared in the methods that have both. The methods disagree on it if two put it in opposite orders, each by more than any stated margin, and it's otherwise too close to tell if one is within that margin. Signs are counted likewise. A percentage is null where the mean size is within the margin. Agreement between methods doesn't show that they're right.", "quantities": [{"quantity": "the vertical ionisation energy, in eV", "methods_and_checks": ["Single points in PySCF, in a triple-zeta basis with diffuse functions (quadruple zeta for CCSD(T)), on ωB97X-D3(BJ) structures, with a shared spin–orbit shift and, unless the value is vertical, zero-point energy. A member may never have been made. The check that follows covers only the members that are marked as within it. On 24 measured vertical ionisation energies of transition metals' compounds (d⁰ and d¹⁰ halides and oxides, metallocenes and two carbonyls), ωB97M-V is off by a mean of 0.22 eV (2.3%), which passes the limit of 5% that was set beforehand, as do its trends."], "members": [{"member": "NiMe2(cod) (L = cod, 1,5-cyclooctadiene)", "note": "The double hybrid lies 0.76 eV outside the other functionals' range for this value. Either side may be wrong, as where one determinant describes a species badly. In the reference determinant of B2GP-PLYP-D3(BJ), NiMe2(cod)⁺ at the neutral's structure is a mixture of spins (⟨S²⟩ is 1.13, against 0.75 for a pure doublet), which makes B2GP-PLYP-D3(BJ) less sure.", "ωB97M-V": 6.78, "PBE0-D3(BJ)": 6.67, "r²SCAN-D4": 6.97, "B2GP-PLYP-D3(BJ)": 7.72}, {"member": "NiMe2(tmeda) (L = tmeda, tetramethylethylenediamine)", "note": "In the reference determinant of B2GP-PLYP-D3(BJ), NiMe2(tmeda)⁺ at the neutral's structure is a mixture of spins (⟨S²⟩ is 1.19, against 0.75 for a pure doublet), which makes B2GP-PLYP-D3(BJ) less sure.", "ωB97M-V": 5.83, "PBE0-D3(BJ)": 5.62, "r²SCAN-D4": 5.79, "B2GP-PLYP-D3(BJ)": 6.3}], "agreement": {"margin": 0.05, "all methods": {"on_each_member's_sign": {"agree": 2, "disagree": 0}, "on_each_pair's_order": {"agree": 1, "disagree": 0}}, "PBE0-D3(BJ) against ωB97M-V": {"on_each_member's_sign": {"agree": 2, "disagree": 0}, "on_each_pair's_order": {"agree": 1, "disagree": 0}, "mean_difference": -0.16, "mean_absolute_difference_as_percent_of_the_mean_size": 2.5, "mean_absolute_difference_in_changes_between_members_as_percent_of_their_mean_size": 10.5}, "r²SCAN-D4 against ωB97M-V": {"on_each_member's_sign": {"agree": 2, "disagree": 0}, "on_each_pair's_order": {"agree": 1, "disagree": 0}, "mean_difference": 0.075, "mean_absolute_difference_as_percent_of_the_mean_size": 1.8, "mean_absolute_difference_in_changes_between_members_as_percent_of_their_mean_size": 24.2}, "B2GP-PLYP-D3(BJ) against ωB97M-V": {"on_each_member's_sign": {"agree": 2, "disagree": 0}, "on_each_pair's_order": {"agree": 1, "disagree": 0}, "mean_difference": 0.705, "mean_absolute_difference_as_percent_of_the_mean_size": 11.2, "mean_absolute_difference_in_changes_between_members_as_percent_of_their_mean_size": 49.5}}}, {"quantity": "the adiabatic ionisation energy, in eV", "methods_and_checks": ["Single points in PySCF, in a triple-zeta basis with diffuse functions (quadruple zeta for CCSD(T)), on ωB97X-D3(BJ) structures, with a shared spin–orbit shift and, unless the value is vertical, zero-point energy. A member may never have been made. Each ion has the lowest form that any start reached. Other isomers weren't searched for, and may lie lower. The check that follows covers only the members that are marked as within it. On 23 measured adiabatic ionisation energies of transition metals' compounds (small oxides, carbonyls, Cp compounds and three monofluorides), ωB97M-V is off by a mean of 0.22 eV (2.9%), which passes the limit of 5% that was set beforehand, as do its trends."], "members": [{"member": "NiMe2(cod) (L = cod, 1,5-cyclooctadiene)", "note": "NiMe2(cod)⁺ has 1 new C–C contact at a bonding distance (1.53 Å). So this value isn't comparable with an intact ion's.", "ωB97M-V": 4.98, "PBE0-D3(BJ)": 4.92, "r²SCAN-D4": 5.66, "B2GP-PLYP-D3(BJ)": 5.41}, {"member": "NiMe2(tmeda) (L = tmeda, tetramethylethylenediamine)", "note": "In the reference determinant of B2GP-PLYP-D3(BJ), NiMe2(tmeda)⁺ is a mixture of spins (⟨S²⟩ is 1.26, against 0.75 for a pure doublet), which makes B2GP-PLYP-D3(BJ) less sure.", "ωB97M-V": 5.74, "PBE0-D3(BJ)": 5.56, "r²SCAN-D4": 5.63, "B2GP-PLYP-D3(BJ)": 6.3}], "agreement": {"margin": 0.05, "all methods": {"on_each_member's_sign": {"agree": 2, "disagree": 0}, "on_each_pair's_order": {"agree": 0, "disagree": 0, "too_close_to_tell": 1}}, "PBE0-D3(BJ) against ωB97M-V": {"on_each_member's_sign": {"agree": 2, "disagree": 0}, "on_each_pair's_order": {"agree": 1, "disagree": 0}, "mean_difference": -0.12, "mean_absolute_difference_as_percent_of_the_mean_size": 2.2, "mean_absolute_difference_in_changes_between_members_as_percent_of_their_mean_size": 15.8}, "r²SCAN-D4 against ωB97M-V": {"on_each_member's_sign": {"agree": 2, "disagree": 0}, "on_each_pair's_order": {"agree": 0, "disagree": 0, "too_close_to_tell": 1}, "mean_difference": 0.285, "mean_absolute_difference_as_percent_of_the_mean_size": 7.4, "mean_absolute_difference_in_changes_between_members_as_percent_of_their_mean_size": 103.9}, "B2GP-PLYP-D3(BJ) against ωB97M-V": {"on_each_member's_sign": {"agree": 2, "disagree": 0}, "on_each_pair's_order": {"agree": 1, "disagree": 0}, "mean_difference": 0.495, "mean_absolute_difference_as_percent_of_the_mean_size": 9.2, "mean_absolute_difference_in_changes_between_members_as_percent_of_their_mean_size": 17.1}}}, {"quantity": "the adiabatic electron affinity, in eV", "methods_and_checks": ["Single points in PySCF, in a triple-zeta basis with diffuse functions (quadruple zeta for CCSD(T)), on ωB97X-D3(BJ) structures, with a shared spin–orbit shift and, unless the value is vertical, zero-point energy. A member may never have been made. Each ion has the lowest form that any start reached. Other isomers weren't searched for, and may lie lower. The check that follows covers only the members that are marked as within it. On 36 measured adiabatic electron affinities of transition metals' compounds (mostly oxides and carbonyls, with only two halides), ωB97M-V is off by a mean of 0.20 eV (9.8%), which passes the limit of 12% that was set beforehand, as do its trends."], "members": [{"member": "NiMe2(cod) (L = cod, 1,5-cyclooctadiene)", "note": "The double hybrid lies 0.77 eV outside the other functionals' range for this value. Either side may be wrong, as where one determinant describes a species badly. In the reference determinant of B2GP-PLYP-D3(BJ), NiMe2(cod)⁻ is a mixture of spins (⟨S²⟩ is 1.21, against 0.75 for a pure doublet), which makes B2GP-PLYP-D3(BJ) less sure.", "ωB97M-V": 0.55, "PBE0-D3(BJ)": 0.57, "r²SCAN-D4": 0.26, "B2GP-PLYP-D3(BJ)": -0.51}, {"member": "NiMe2(tmeda) (L = tmeda, tetramethylethylenediamine)", "note": "NiMe2(tmeda)⁻ has 2 stretched or broken Ni–N bonds (4.22, 4.58 Å). Without the long bonds, its pieces are C2H6Ni (Hirshfeld charge -0.91) and C6H16N2 (Hirshfeld charge -0.09). So this value isn't comparable with an intact ion's.", "ωB97M-V": 0.19, "PBE0-D3(BJ)": 0.13, "r²SCAN-D4": -0.3, "B2GP-PLYP-D3(BJ)": 0.07}], "agreement": {"margin": 0.05, "all methods": {"on_each_member's_sign": {"agree": 0, "disagree": 2}, "on_each_pair's_order": {"agree": 0, "disagree": 1}}, "PBE0-D3(BJ) against ωB97M-V": {"on_each_member's_sign": {"agree": 2, "disagree": 0}, "on_each_pair's_order": {"agree": 1, "disagree": 0}, "mean_difference": -0.02, "mean_absolute_difference_as_percent_of_the_mean_size": 10.8, "mean_absolute_difference_in_changes_between_members_as_percent_of_their_mean_size": 22.2}, "r²SCAN-D4 against ωB97M-V": {"on_each_member's_sign": {"agree": 1, "disagree": 1}, "on_each_pair's_order": {"agree": 1, "disagree": 0}, "mean_difference": -0.39, "mean_absolute_difference_as_percent_of_the_mean_size": 105.4, "mean_absolute_difference_in_changes_between_members_as_percent_of_their_mean_size": 55.6}, "B2GP-PLYP-D3(BJ) against ωB97M-V": {"on_each_member's_sign": {"agree": 1, "disagree": 1}, "on_each_pair's_order": {"agree": 0, "disagree": 1}, "mean_difference": -0.59, "mean_absolute_difference_as_percent_of_the_mean_size": 159.5, "mean_absolute_difference_in_changes_between_members_as_percent_of_their_mean_size": 261.1}}}, {"quantity": "the peak of the total cross section for ionisation by electrons, in Å²", "methods_and_checks": ["The binary-encounter-Bethe (BEB) model, on PySCF's Hartree–Fock orbitals with its threshold moved to DFT's ionisation energy, or on G₀W₀'s levels from ωB97X-D3(BJ). Both have core potentials beyond Ne. On 1 measured peak cross section of a transition metal's compound, BEB on Hartree–Fock's levels is off by 0.30 Å² (2.0%), but that is too few to judge."], "members": [{"member": "NiMe2(cod) (L = cod, 1,5-cyclooctadiene)", "BEB on Hartree–Fock's levels": 27.0, "BEB on G₀W₀'s levels": 32.7}, {"member": "NiMe2(tmeda) (L = tmeda, tetramethylethylenediamine)", "BEB on Hartree–Fock's levels": 29.3, "BEB on G₀W₀'s levels": 35.5}], "agreement": {"BEB on G₀W₀'s levels against BEB on Hartree–Fock's levels": {"on_each_member's_sign": {"agree": 2, "disagree": 0}, "on_each_pair's_order": {"agree": 1, "disagree": 0}, "mean_difference": 5.95, "mean_absolute_difference_as_percent_of_the_mean_size": 21.1, "mean_absolute_difference_in_changes_between_members_as_percent_of_their_mean_size": 21.7}}}, {"quantity": "the mean static electronic polarisability, in Å³", "methods_and_checks": ["ωB97M-V without its VV10 term, in PySCF, with all electrons in x2c-TZVPPall and diffuse functions. The polarisability is the electronic part alone, from the dipole in small static fields. The check that follows covers only the members that are marked as within it. On 16 measured polarisabilities (of hydrides, halides, three metallocenes and OsO4), ωB97M-V is off by a mean of 0.31 Å³ (3.6%), which passes the limit of 6% that was set beforehand, as do its trends."], "members": [{"member": "NiMe2(cod) (L = cod, 1,5-cyclooctadiene)", "ωB97M-V": 22.0}, {"member": "NiMe2(tmeda) (L = tmeda, tetramethylethylenediamine)", "ωB97M-V": 22.1}]}]}